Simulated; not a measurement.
{"formula": "AgScMo2O8", "space_group": "P-3m1", "property": "band gap", "method": {"name": "HSE06, without phonons or spin–orbit coupling, but for the values that name the coupling", "program": "dft"}, "values": {"band_gap_eV": 4.46, "gap_type": "direct", "valence_top_at": "Γ", "conduction_bottom_at": "Γ", "least_direct_gap_eV": 4.46, "band_gap_with_spin_orbit_eV": 4.38}, "structure": {"cell": {"a": 5.808, "c": 6.399}, "sites": [["Ag", "1a", 0, 0, 0], ["Sc", "1b", 0, 0, 0.5], ["Mo", "2d", "1/3", "2/3", 0.2128], ["O", "2d", "1/3", "2/3", 0.9452], ["O", "6i", 0.1648, 0.8352, 0.3014]], "relaxed_in": "r²SCAN", "starting_structure": "a calculated one from the Alexandria database"}, "ground_state": {"method": "r²SCAN", "program": "dft", "energy_above_hull_meV_per_atom": 24, "band_gap_eV": 3.2, "magnetic_order": "none"}, "notes_on_the_results": {"notes": ["The gap with spin–orbit coupling is HSE06's, less the 0.08 eV that the coupling takes from the gap in r²SCAN on this structure."], "on_the_method": {"known_error": "In our tests on 35 oxides of early transition metals to which it gave over 4 eV, HSE06's gap was always wider than the measured one, mostly an edge of absorption, by 1.0 eV on average."}}, "run_times": {"this_property": ["HSE06 single point with band energies (12 atoms, 36 k-points, bands at 4 k-points): 26 s on 16 vCPUs (Intel Xeon).", "r²SCAN+SOC single point with band energies (12 atoms, 4×4×4 k-mesh, with a search for the band edges over many further k-points): 9 s on 16 vCPUs (AMD EPYC).", "Together these used 9.3 vCPU-minutes.", "Of these, the runs added for a study of the band edges with spin–orbit coupling (methods run: r²SCAN+SOC) used 2.4 vCPU-minutes.", "A calculation may also rest on runs that weren't added for it."]}}